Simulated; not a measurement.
{"material": "amorphous SiO₂/largely crystalline HfO₂ with an oxide layer of 75% Ta and 25% Mo", "family": "dipole layers between amorphous silica and largely crystalline hafnia", "design": {"dopant": "Mo", "codopant": "Ta", "share": 75}, "added_cations_1e14_per_cm2": {"Mo": 1.81, "Ta": 5.44}, "method": "Learned potentials made this structure. NEP89 quenched the two films, and PET-MAD relaxed them, and then, with every mass set to 25 u, melted the middle of the stack at 5000 K, held it at 3200 K for 4.5 ps, cooled it to 1400 K in 9 ps and then to 100 K, and relaxed it. r²SCAN at 500 eV (PAW, Γ point, dipole correction) then relaxed it for up to 12 steps, towards 0.12 eV/Å. Atoms tagged 0 stayed where the potentials put them, and those tagged 2 moved as one body. The undoped stacks' and crystalline oxides' values were calculated beforehand in the DFT code, with the same PAW files. A threshold shift is the vacuum step of a blank, which is the same stack with a layer of HfO₂, less this stack's.", "check_against_measurements": "This method missed its check: for six elements, differences between mean shifts were 0.32 V off, where 0.25 was allowed and predicting no change gives 0.44. That supports a large change's direction, and not its size. The other quantities are unchecked. No measured shift was compared for Mo.", "limits": "There is no silicon channel, gate metal or fixed charge, and the layer was put at the interface by hand. The potentials have no explicit long-range electrostatics. PET-MAD's energies favour large dipoles more than r²SCAN's do, so it probably exaggerates differences between layers. The slab's free faces can set its gap. The melt's height is fixed by an assumed volume for each oxide, which the added thickness mostly repeats.", "note": "This is one small glass. Its step scatters from glass to glass by 0.6 to 1.2 V, depending on the layer, so only the mean of many is a prediction. A state's shares are as the DFT code divides it among the atoms, and another division would give other shares.", "zero_of_the_shifts": "The blank only adds HfO₂ to HfO₂, which should shift nothing, yet its vacuum step lies 0.26 ± 0.05 V from that of the stack with no layer, for an unknown cause. So the zero of these shifts is unsure by about that much, and those from the blank were mostly more negative than the measured ones.", "threshold_shift_of_all_cells_V": {"mean": -0.332, "standard_error": 0.071, "cells": 123, "mean_from_the_stack_with_no_layer": -0.061}, "r2SCAN": {"vacuum_step_hafnia_less_silica_eV": -0.742, "slab_gap_eV": 2.863, "highest_filled_state_shares": {"O": 0.95, "Si": 0.0, "Hf": 0.05, "Ta": 0.01, "Mo": 0.0}, "lowest_empty_state_shares": {"O": 0.38, "Si": 0.0, "Hf": 0.02, "Ta": 0.03, "Mo": 0.57}, "threshold_shift_V": -0.881, "largest_force_left_eV_per_angstrom": 0.091, "dopants": {"Mo": {"effective_coordination_number": 3.73, "oxygen_bond_angstrom": 1.769, "share_of_its_oxygens_on_Si": 0.0, "share_of_its_oxygens_on_Hf": 0.5}, "Ta": {"effective_coordination_number": 5.25, "oxygen_bond_angstrom": 1.95, "share_of_its_oxygens_on_Si": 0.07, "share_of_its_oxygens_on_Hf": 0.74}}, "Si_O_Si_bridges": 47, "oxygens_on_one_Si": 2, "O_O_bonds": 0}, "structure_from_the_learned_potentials": {"cell_angstrom": [10.5, 10.5, 30.0], "elements": "O Si O Si O O O Si Si Si Si O O O O O O O Si O O O O O O O O Si Si O O O Si Si Si Si O O O O O Si O Si Si O O Si O O O Si Si Si O O Si O O O O O O O O O O Si Si O O Si O O O O Hf O Hf O Hf O O O O O O O Hf O O O O Hf O Hf Hf Hf Hf Hf O O O O O O O O Hf Hf O O O O O O O O Hf Hf O O Hf O Hf O O Hf O Hf O Hf O O Hf O Hf O Hf Hf O Hf O O O O Ta O O O Ta Mo O O O O O O O O O Mo Ta O Ta O O O O Ta Ta O O", "tags": "11100011011101111000110011011101001011001111000111100000000100000100000112211211111112122112122122112222121111211122211212222222211211212212112211111111111111111111111111111", "positions_angstrom": [[8.087, 5.344, 12.384], [2.968, 2.372, 12.096], [6.683, 2.517, 9.943], [8.991, 2.382, 6.384], [5.299, 9.043, 7.284], [9.316, 6.219, 5.298], [2.667, 3.977, 12.171], [8.8, 1.098, 11.445], [4.609, 7.704, 7.867], [1.666, 4.888, 11.23], [7.057, 2.564, 11.527], [1.672, 0.061, 10.287], [9.418, 9.768, 7.646], [10.001, 0.254, 12.044], [6.885, 5.62, 9.611], [1.773, 6.545, 11.088], [4.268, 5.136, 9.673], [3.86, 3.095, 8.172], [1.38, 1.75, 6.743], [6.755, 5.609, 5.291], [1.44, 2.882, 17.432], [4.911, 7.574, 9.477], [10.026, 8.776, 5.297], [5.055, 3.831, 6.032], [4.133, 2.028, 13.177], [8.767, 0.832, 9.84], [8.08, 2.36, 7.738], [5.446, 6.152, 10.127], [9.462, 5.571, 11.618], [9.876, 7.109, 11.967], [10.437, 7.407, 7.496], [3.376, 8.12, 15.808], [5.292, 5.45, 5.964], [2.692, 6.386, 6.315], [2.706, 0.98, 9.446], [8.342, 5.941, 8.924], [5.597, 6.13, 11.763], [9.432, 5.451, 9.976], [0.071, 2.704, 6.657], [8.96, 0.892, 5.68], [1.872, 4.287, 9.728], [1.089, 0.075, 11.789], [0.234, 4.626, 11.95], [0.654, 7.754, 11.217], [9.948, 10.167, 6.148], [8.339, 5.241, 7.483], [8.464, 3.611, 5.465], [7.551, 1.51, 8.987], [8.569, 10.467, 14.97], [1.311, 8.96, 12.176], [4.839, 3.537, 15.879], [4.161, 2.634, 6.65], [5.199, 0.071, 7.798], [8.218, 5.172, 5.864], [0.951, 0.298, 6.145], [2.693, 2.35, 5.978], [10.4, 7.28, 5.865], [2.547, 5.174, 7.409], [3.906, 0.121, 8.777], [0.044, 8.428, 9.846], [8.208, 7.57, 8.765], [5.4, 6.366, 7.331], [3.919, 6.022, 5.281], [6.625, 0.3, 8.506], [1.715, 1.569, 8.307], [3.359, 1.982, 10.567], [4.995, 1.237, 6.672], [9.597, 8.398, 8.496], [3.162, 4.442, 8.736], [3.12, 7.67, 7.209], [1.366, 6.71, 5.464], [6.51, 5.174, 12.727], [4.406, 10.133, 18.309], [1.75, 9.754, 24.714], [1.751, 6.256, 24.719], [6.378, 5.979, 17.255], [3.838, 4.489, 20.637], [1.748, 2.754, 24.715], [6.308, 9.592, 19.051], [2.683, 2.747, 20.894], [4.093, 0.97, 20.389], [2.748, 6.225, 20.837], [2.389, 4.419, 19.046], [5.348, 6.288, 21.076], [4.299, 2.567, 18.572], [4.155, 4.507, 22.705], [9.378, 2.071, 16.507], [9.405, 4.512, 22.704], [2.901, 8.005, 24.29], [5.226, 2.879, 21.069], [10.469, 9.775, 21.071], [9.408, 8.004, 22.706], [5.288, 9.635, 20.967], [2.898, 1.005, 24.287], [6.676, 1.007, 22.902], [1.272, 6.336, 19.352], [0.315, 9.754, 23.185], [5.566, 6.256, 23.189], [3.854, 8.012, 20.578], [9.046, 8.087, 20.55], [9.402, 1.011, 22.702], [1.43, 4.507, 22.9], [9.441, 9.758, 24.653], [9.439, 2.759, 24.655], [7.958, 6.33, 20.889], [9.443, 6.256, 24.661], [8.027, 2.69, 20.531], [6.901, 3.013, 17.278], [1.284, 9.706, 19.315], [9.07, 4.524, 20.603], [6.68, 4.508, 22.899], [7.673, 4.72, 19.131], [0.045, 2.82, 21.088], [7.985, 9.868, 20.399], [4.151, 1.006, 22.705], [7.002, 6.256, 24.718], [4.192, 9.757, 24.663], [7.633, 7.88, 18.974], [6.375, 3.017, 19.236], [8.147, 1.007, 24.287], [5.177, 4.788, 19.136], [4.192, 6.254, 24.658], [8.151, 8.005, 24.289], [1.435, 8.006, 22.899], [2.898, 4.504, 24.289], [6.999, 2.758, 24.716], [6.682, 8.005, 22.901], [5.562, 2.757, 23.189], [7.001, 9.755, 24.716], [9.113, 0.983, 20.669], [0.027, 6.102, 20.956], [5.563, 9.755, 23.19], [1.542, 7.017, 14.201], [6.075, 1.055, 19.565], [0.312, 2.757, 23.186], [1.512, 9.86, 17.347], [8.149, 4.507, 24.288], [1.426, 1.006, 22.898], [10.124, 3.905, 16.901], [0.314, 6.257, 23.189], [2.434, 7.926, 19.045], [3.301, 10.091, 16.681], [4.157, 8.012, 22.708], [4.189, 2.756, 24.657], [6.779, 2.019, 14.88], [4.983, 0.021, 15.326], [6.692, 4.619, 16.127], [4.021, 8.394, 12.997], [3.18, 5.245, 16.565], [8.717, 2.748, 11.618], [1.66, 5.929, 15.778], [7.944, 1.07, 16.062], [8.564, 4.721, 15.991], [1.747, 1.367, 12.513], [6.165, 3.616, 12.315], [0.589, 6.068, 17.287], [5.195, 7.772, 19.058], [7.35, 0.052, 17.399], [10.403, 1.132, 19.177], [2.336, 1.076, 19.205], [7.233, 0.968, 12.009], [2.773, 8.481, 14.124], [1.274, 2.634, 19.543], [2.325, 10.124, 14.492], [3.322, 3.367, 17.237], [3.29, 1.696, 16.142], [0.825, 4.404, 15.275], [10.276, 4.141, 18.951], [2.792, 9.767, 20.758], [6.52, 6.315, 19.424], [4.858, 1.777, 14.888], [10.457, 8.005, 19.185], [6.288, 5.303, 14.312]]}, "structure_after_r2SCAN": {"cell_angstrom": [10.5, 10.5, 30.0], "elements": "O Si O Si O O O Si Si Si Si O O O O O O O Si O O O O O O O O Si Si O O O Si Si Si Si O O O O O Si O Si Si O O Si O O O Si Si Si O O Si O O O O O O O O O O Si Si O O Si O O O O Hf O Hf O Hf O O O O O O O Hf O O O O Hf O Hf Hf Hf Hf Hf O O O O O O O O Hf Hf O O O O O O O O Hf Hf O O Hf O Hf O O Hf O Hf O Hf O O Hf O Hf O Hf Hf O Hf O O O O Ta O O O Ta Mo O O O O O O O O O Mo Ta O Ta O O O O Ta Ta O O", "tags": "11100011011101111000110011011101001011001111000111100000000100000100000112211211111112122112122122112222121111211122211212222222211211212212112211111111111111111111111111111", "positions_angstrom": [[8.074, 5.355, 12.381], [2.936, 2.383, 12.058], [6.695, 2.523, 9.938], [8.991, 2.382, 6.384], [5.299, 9.043, 7.284], [9.316, 6.219, 5.298], [2.657, 3.989, 12.146], [8.782, 1.067, 11.449], [4.609, 7.704, 7.867], [1.646, 4.887, 11.208], [7.054, 2.552, 11.528], [1.672, 0.042, 10.27], [9.418, 9.768, 7.646], [9.979, 0.204, 12.031], [6.88, 5.62, 9.6], [1.759, 6.542, 11.054], [4.265, 5.13, 9.674], [3.86, 3.095, 8.172], [1.38, 1.75, 6.743], [6.755, 5.609, 5.291], [1.347, 2.91, 17.329], [4.897, 7.568, 9.473], [10.026, 8.776, 5.297], [5.055, 3.831, 6.032], [4.111, 2.005, 13.1], [8.768, 0.83, 9.836], [8.08, 2.36, 7.738], [5.443, 6.148, 10.118], [9.451, 5.582, 11.623], [9.879, 7.116, 11.971], [10.437, 7.407, 7.496], [3.296, 8.165, 15.736], [5.292, 5.45, 5.964], [2.692, 6.386, 6.315], [2.701, 0.971, 9.438], [8.342, 5.941, 8.924], [5.583, 6.132, 11.747], [9.428, 5.458, 9.979], [0.071, 2.704, 6.657], [8.96, 0.892, 5.68], [1.858, 4.279, 9.71], [1.072, 0.074, 11.763], [0.22, 4.629, 11.939], [0.652, 7.753, 11.207], [9.948, 10.167, 6.148], [8.339, 5.241, 7.483], [8.464, 3.611, 5.465], [7.553, 1.508, 8.985], [8.528, 10.507, 14.945], [1.324, 8.962, 12.149], [4.762, 3.571, 15.82], [4.161, 2.634, 6.65], [5.199, 0.071, 7.798], [8.218, 5.172, 5.864], [0.951, 0.298, 6.145], [2.693, 2.35, 5.978], [10.4, 7.28, 5.865], [2.547, 5.174, 7.409], [3.906, 0.121, 8.777], [0.038, 8.43, 9.843], [8.208, 7.57, 8.765], [5.4, 6.366, 7.331], [3.919, 6.022, 5.281], [6.625, 0.3, 8.506], [1.715, 1.569, 8.307], [3.341, 1.992, 10.537], [4.995, 1.237, 6.672], [9.597, 8.398, 8.496], [3.162, 4.442, 8.736], [3.12, 7.67, 7.209], [1.366, 6.71, 5.464], [6.494, 5.179, 12.707], [4.259, 10.188, 18.219], [1.557, 9.806, 24.612], [1.558, 6.308, 24.616], [6.274, 6.024, 17.186], [3.683, 4.552, 20.534], [1.555, 2.806, 24.612], [6.16, 9.648, 18.96], [2.513, 2.813, 20.789], [3.926, 1.017, 20.299], [2.569, 6.275, 20.728], [2.273, 4.464, 18.92], [5.169, 6.318, 20.965], [4.17, 2.583, 18.479], [3.962, 4.558, 22.602], [9.3, 2.152, 16.434], [9.211, 4.564, 22.601], [2.708, 8.057, 24.187], [5.055, 2.943, 20.967], [10.304, 9.824, 20.96], [9.215, 8.056, 22.603], [5.116, 9.678, 20.866], [2.704, 1.057, 24.184], [6.483, 1.059, 22.799], [1.112, 6.394, 19.25], [0.122, 9.806, 23.082], [5.372, 6.308, 23.086], [3.688, 8.065, 20.472], [8.888, 8.137, 20.441], [9.208, 1.063, 22.6], [1.237, 4.558, 22.798], [9.248, 9.81, 24.55], [9.246, 2.811, 24.552], [7.785, 6.384, 20.794], [9.25, 6.308, 24.558], [7.882, 2.725, 20.432], [6.806, 3.033, 17.213], [1.129, 9.761, 19.204], [8.923, 4.571, 20.496], [6.487, 4.56, 22.796], [7.519, 4.756, 19.061], [-0.113, 2.881, 20.973], [7.833, 9.924, 20.291], [3.958, 1.058, 22.602], [6.809, 6.308, 24.615], [3.999, 9.809, 24.56], [7.481, 7.932, 18.88], [6.233, 3.049, 19.169], [7.954, 1.059, 24.184], [5.018, 4.818, 19.017], [3.999, 6.306, 24.555], [7.958, 8.057, 24.186], [1.242, 8.057, 22.796], [2.704, 4.556, 24.186], [6.806, 2.81, 24.613], [6.489, 8.057, 22.798], [5.368, 2.809, 23.086], [6.808, 9.807, 24.613], [8.968, 1.026, 20.563], [-0.152, 6.16, 20.843], [5.37, 9.807, 23.087], [1.564, 7.046, 14.056], [5.916, 1.096, 19.504], [0.119, 2.808, 23.083], [1.395, 9.905, 17.235], [7.956, 4.559, 24.186], [1.233, 1.057, 22.795], [10.085, 3.983, 16.765], [0.121, 6.309, 23.086], [2.276, 7.977, 18.939], [3.175, 10.159, 16.588], [3.964, 8.064, 22.605], [3.996, 2.808, 24.554], [6.726, 2.075, 14.825], [4.94, 0.07, 15.307], [6.613, 4.648, 16.088], [4.041, 8.452, 12.937], [3.134, 5.317, 16.487], [8.715, 2.715, 11.644], [1.638, 6.016, 15.681], [7.88, 1.125, 16.011], [8.481, 4.763, 15.925], [1.683, 1.409, 12.446], [6.166, 3.619, 12.295], [0.521, 6.132, 17.162], [5.039, 7.822, 18.961], [7.263, 0.137, 17.363], [10.263, 1.183, 19.067], [2.193, 1.123, 19.103], [7.208, 0.948, 11.987], [2.758, 8.53, 14.029], [1.127, 2.682, 19.434], [2.288, 10.176, 14.382], [3.225, 3.436, 17.167], [3.205, 1.752, 16.048], [0.81, 4.482, 15.164], [10.159, 4.215, 18.829], [2.621, 9.815, 20.653], [6.367, 6.364, 19.335], [4.799, 1.811, 14.837], [10.299, 8.054, 19.073], [6.227, 5.321, 14.276]]}, "run_times": ["melt and quench of 2 cells with the learned potential PET-MAD, 64 runs (173 atoms): 2,261 to 5,002 s each on 4 vCPUs (AMD EPYC, Intel Xeon).", "r²SCAN relaxation, 128 runs (173 atoms): 143 to 1,154 s each on 16 vCPUs (AMD EPYC, Intel Xeon).", "HSE06 single point, 4 runs (173 atoms): 465 to 1,065 s each on 16 vCPUs (AMD EPYC, Intel Xeon)."]}